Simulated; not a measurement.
{"formula": "KGdTe2", "space_group": "R-3m", "property": "infrared spectrum", "method": {"name": "r²SCAN+rVV10, from the harmonic vibrations at Γ and the Born charges, with those charges from Berry phases, and with the electronic permittivity in PBEsol", "program": "dft", "known_error": "In our tests of r²SCAN on 200 measured infrared and Raman lines of 41 crystals, half of the frequencies were within 1.6% and nine in ten within 7%, soft ones worst, but no intensity was compared with a measurement; none of those tests was on a magnet."}, "notes": ["By symmetry, the optical modes are A1g + Eg, seen in Raman spectra alone; and 2A2u + 2Eu, seen in infrared spectra alone.", "Only a few kinds of bond are examined in naming a mode's motion, so it may also stretch others.", "The magnetic order has less symmetry than the atoms, and the modes are averaged over its domains, so any splitting that it causes is left out.", "The lines are at their harmonic, transverse frequencies. Stability away from Γ wasn't calculated. Intensities are areas, averaged over directions and for a mole of the formula as it's written. A relative one has the largest as 100, and is null where symmetry forbids the line. Brackets give the direction of the field that is absorbed. Only the main shares of the kinetic energy are given.", "The values leave out spin–orbit coupling.", "The remaining notes are on the crystal's structure and ground state.", "The gap in r²SCAN+rVV10 is typically 20 to 30% too narrow, by our tests.", "With spin–orbit coupling a gap in r²SCAN+rVV10 is usually too narrow, so it needn't be nearer the real one than the gap without.", "r²SCAN+rVV10 can choose the wrong magnetic order, or give one to a crystal that really has none."], "caution": "Some of these results are doubtful; see the notes after them.", "values": {"infrared_active_lines": 4, "strongest_line_cm-1": 115, "its_intensity_km_per_mol": 435, "total_intensity_km_per_mol": 647, "highest_polar_longitudinal_frequency_cm-1": 167, "lines": [{"frequency_cm-1": 92, "symmetry": "Eu (⊥ c)", "relative_intensity": 17, "raman_active": false, "kinetic_energy": "K 52%, Gd 43%"}, {"frequency_cm-1": 94, "symmetry": "Eg", "relative_intensity": null, "raman_active": true, "kinetic_energy": "Te 100%"}, {"frequency_cm-1": 115, "symmetry": "Eu (⊥ c)", "relative_intensity": 100, "raman_active": false, "kinetic_energy": "K 39%, Te 38%, Gd 22%", "motion": "stretches Gd–Te"}, {"frequency_cm-1": 118, "symmetry": "A1g", "relative_intensity": null, "raman_active": true, "kinetic_energy": "Te 100%"}, {"frequency_cm-1": 135, "symmetry": "A2u (∥ c)", "relative_intensity": 31, "raman_active": false, "kinetic_energy": "K 72%, Te 24%"}, {"frequency_cm-1": 150, "symmetry": "A2u (∥ c)", "relative_intensity": 1, "raman_active": false, "kinetic_energy": "Gd 61%, Te 20%, K 19%", "motion": "stretches Gd–Te"}]}, "structure": {"cell": {"a": 4.501, "c": 24.287}, "sites": [["K", "3a", 0, 0, 0], ["Gd", "3b", 0, 0, 0.5], ["Te", "6c", 0, 0, 0.2378]], "relaxed_in": "r²SCAN+rVV10", "starting_structure": "a measured one from the Crystallography Open Database"}, "ground_state": {"method": "r²SCAN+rVV10", "program": "dft", "energy_above_hull_meV_per_atom": 0, "magnetic_order": "antiferromagnetic"}, "notes_on_the_results": {"notes": ["HSE06 gave no electronic permittivity. The response to a field didn't converge with the k-points of our usual mesh, and no finer one was run. So PBEsol stood in for HSE06. In our tests PBEsol+U's value was 8 to 34% above HSE06's in seven magnets, and 81% in one with a narrow gap, so it doesn't compare well with another crystal's in HSE06.", "The Born charges, as means over directions and each element's atoms, are 1.24 for K, 3.48 for Gd and −2.36 for Te. A line's dipole needn't follow from the mean Born charges, since their principal values run from 0.98 to 1.76 for K, from 1.66 to 4.39 for Gd and from −2.69 to −1.71 for Te."]}, "run_times": {"this_property": ["r²SCAN+rVV10 finite-difference Γ-point phonons with their ground state (8 atoms, 54 k-points, spin-polarised): 87 s on 16 vCPUs (AMD EPYC).", "r²SCAN+rVV10 single point with Berry-phase polarisation, 9 runs (8 atoms, 112 k-points, spin-polarised): 9 to 25 s each on 16 vCPUs (AMD EPYC), summing to 2.8 min.", "HSE06 single point (8 atoms, 16 k-points, spin-polarised): 20 s on 16 vCPUs (AMD EPYC).", "HSE06 DFPT permittivity and Born charges with their ground state (8 atoms, 16 k-points, spin-polarised): 14 min on 32 vCPUs (AMD EPYC).", "PBEsol single point, 2 runs (8 atoms, spin-polarised): 7 s (32 k-points) and 21 s (140 k-points) on 4 vCPUs (AMD EPYC).", "PBEsol single point with band energies, 2 runs (8 atoms, 140 k-points, spin-polarised): 10 s (bands at 36 k-points) and 14 s (bands at 138 k-points) on 16 vCPUs (AMD EPYC).", "PBEsol DFPT permittivity and Born charges with their ground state (8 atoms, 80 k-points, further k-points of its own for the field's response, spin-polarised): 57 s on 16 vCPUs (AMD EPYC).", "Together these used 8.9 vCPU-hours."]}}